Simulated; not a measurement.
{"formula": "Ca2Nb2O7", "space_group": "Fd-3m", "property": "relaxed structure and formation energy", "method": {"name": "r²SCAN", "program": "dft", "known_error": "On oxides and halides in our tests, it missed measured formation enthalpies by 0.07 eV per atom and volumes by 1% on average. Its competing phases and elements may have used one too. Put on one zero, their energies agreed within 0.13 meV per atom in nine of ten, but about one magnetic run in fifty ended in another state."}, "notes": ["A learned potential took the relaxation's first steps, and DFT finished it. No distortion of lower symmetry was looked for, except any that an order of spins or orbitals brings, so the crystal may be unstable against one.", "The hull is built from a list of measured and predicted phases of these elements, in the same method. Most of those were relaxed by a learned potential and then loosely by DFT, which in a few left the potential's cell as it was.", "In our tests the cohesive energies of 22 transition metals missed by 0.4 eV per atom on average, and a compound carries its elements' errors in proportion.", "A label such as O1 counts that element's sites, in the structure's order.", "The formation energy is relative to fcc Ca, bcc Nb and O₂ molecules.", "A real form can lie above another if it is made at high pressure or temperature. DFT can also misrank two forms, as r²SCAN puts rutile above anatase, and hcp Co above bcc.", "The gap in r²SCAN is typically 20 to 30% too narrow, by our tests."], "values": {"formation_energy_eV_per_atom": -3.161, "energy_above_hull_meV_per_atom": 40, "cohesive_energy_eV_per_atom": 6.52, "band_gap_eV": 1.98, "gap_is_direct": true, "least_direct_gap_eV": 1.98, "density_g_per_cm3": 4.42, "volume_Å3_per_atom": 12.91, "magnetic_order": "none", "dimensions_of_bonding": 3, "is_polar": false, "nearest_neighbours_Å": {"Nb–O": 1.97, "Ca–O": 2.26}, "neighbours": {"Ca": "8 O (2 at 2.26 and 6 at 2.65 Å, the nearest two 180° apart)", "Nb": "6 O at 1.97 Å [NbO₆ octahedron]", "O1": "4 Ca at 2.26 Å", "O2": "2 Nb at 1.97 Å (138° apart) and 2 Ca at 2.65 Å"}, "shortest_distances_of_other_pairs_Å": {"Ca–Ca": 3.69, "Ca–Nb": 3.69, "Nb–Nb": 3.69}, "lowest_mixture_of_other_formulas": [{"formula": "CaNb2O6", "space_group": "Pbcn", "share_of_atoms": 0.545, "formation_energy_eV_per_atom": -3.127, "structure_is_from": "the Materials Project"}, {"formula": "Ca4Nb2O9", "space_group": "P2_1/c", "share_of_atoms": 0.455, "formation_energy_eV_per_atom": -3.243, "structure_is_from": "the Materials Project"}], "energy_above_that_mixture_meV_per_atom": 20}, "measured": ["Measured on Ca2Nb2O7 (phase not stated): band gap 4.3 eV (powder).", "Measured on Ca2Nb2O7 (phase not stated): density 4.39 g/cm³.", "Measured on Ca2Nb2O7 (phase not stated): density 4.496 g/cm³ (from XRD lattice parameters).", "Measured on Ca2Nb2O7 (P21): formation enthalpy -3346 kJ/mol (298.15 K).", "Measured: volume 12.56 Å³/atom (diffraction)."], "structure": {"origin_choice": 2, "cell": {"a": 10.435}, "sites": [["Ca", "16c", 0, 0, 0], ["Nb", "16d", 0.5, 0.5, 0.5], ["O", "8a", 0.125, 0.125, 0.125], ["O", "48f", 0.4325, 0.125, 0.125]], "relaxed_in": "r²SCAN", "before_relaxation": {"source": "a calculated one from the Materials Project", "space_group": "Fd-3m", "origin_choice": 2, "cell": {"a": 10.583}, "sites": [["Ca", "16c", 0, 0, 0], ["Nb", "16d", 0.5, 0.5, 0.5], ["O", "8a", 0.125, 0.125, 0.125], ["O", "48f", 0.4324, 0.125, 0.125]]}}, "notes_on_the_results": {"notes": ["Through its 8 O, Ca shares edges with 6 Ca and 6 Nb. Through its 6 O, Nb shares edges with 6 Ca, and corners with 6 Nb (Nb–O–Nb 138°).", "The crystal lies 40 meV per atom above another structure of this formula, in space group Pna2_1. That structure has a formation energy of −3.200 eV per atom and 12.7 Å³ per atom, and is listed with 88 atoms in its primitive cell. On its own mesh of k-points, that structure's gap is 3.6 eV in r²SCAN. The Materials Project or the COD lists a sample in that space group.", "The relaxed crystal is itself among the listed phases, one from the Materials Project, and the Materials Project or the COD lists a sample in its space group.", "No moments survive from a start with parallel spins.", "The band gap is direct, at Γ."]}, "run_times": {"relaxation_and_ground_state": ["r²SCAN single point, 2 runs (22 atoms): 5 s (5×5×5 k-mesh) and 12 s (3×3×3 k-mesh, spin-polarised) on 4 vCPUs (AMD EPYC).", "r²SCAN relaxation (22 atoms, 3×3×3 k-mesh, 5 steps): 5 s on 4 vCPUs (AMD EPYC).", "r²SCAN single point with band energies, 2 runs (22 atoms, 3×3×3 k-mesh): 14 s (bands at 2 k-points) and 26 s (bands at 20 k-points) on 4 vCPUs (Intel Xeon).", "Together these used 4.1 vCPU-minutes."]}}